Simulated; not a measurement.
{"formula": "Bi2MgTe4", "space_group": "R-3m", "property": "refractive index and optical absorption", "method": {"name": "r²SCAN+rVV10 by independent particles, moved to HSE06's gap, without excitons, local fields, phonons or spin–orbit coupling", "program": "dft", "known_error": "In our test on PbTe, whose gap spin–orbit coupling nearly closes, this method falsely made it a solar cell of 28% efficiency."}, "notes": ["Local fields would lower the index and the absorption most for light polarised perpendicular to its layers. In our tests on four layered semiconductors, that index less the one within the layers was 0.2 to 0.6 too high, so a large birefringence may be half the real one, and a small one many times too small or of the wrong sign. If p, d or f levels of Bi and Te form a band edge, spin–orbit coupling mixes them, which can brighten a weak or forbidden transition, though not one that parity forbids, and can shrink the spread between polarisations.", "The onsets share the error of HSE06's gap. In our tests on 56 compounds of Tl, Pb or Bi, HSE06 without spin–orbit coupling missed the measured gap by 0.5 eV on average, and was usually too wide.", "The remaining notes are on the crystal's structure and ground state.", "The ground state's two gaps alone don't show whether spin–orbit coupling has inverted the bands.", "Without spin–orbit coupling, the gap in r²SCAN+rVV10 of a compound of Pb, Bi or Po can be far wider than the real one, as it is in PbTe and Bi₂Te₃.", "With spin–orbit coupling a gap in r²SCAN+rVV10 is usually too narrow, unless the bands are inverted, so it needn't be nearer the real one than the gap without."], "caution": "Some of these results are doubtful; see the notes after them.", "values": {"refractive_index_at_long_wavelengths": 3.93, "electronic_permittivity": 15.5, "refractive_index_at_589_nm": 5.57, "refractive_index_at_589_nm_by_polarisation": {"across c": 5.76, "along c": 5.21}, "birefringence_at_long_wavelengths": 0.088, "birefringence_at_589_nm": 0.545, "abbe_number": null, "onset_of_direct_absorption_at_1_per_μm_eV": 1.64, "onset_above_band_gap_eV": 0.42, "onset_of_direct_absorption_at_10_per_μm_eV": 1.9, "direct_absorption_at_589_nm_per_μm": 23, "efficiency_of_an_ideal_solar_cell_0.5_μm_thick_by_direct_absorption_percent": 23.0}, "structure": {"cell": {"a": 4.337, "c": 42.497}, "sites": [["Bi", "6c", 0, 0, 0.2455], ["Mg", "3a", 0, 0, 0], ["Te", "6c", 0, 0, 0.1282], ["Te", "6c", 0, 0, 0.3714]], "relaxed_in": "r²SCAN+rVV10", "starting_structure": "a calculated one from the Alexandria database"}, "ground_state": {"method": "r²SCAN+rVV10", "program": "dft", "energy_above_hull_meV_per_atom": 12, "magnetic_order": "none"}, "notes_on_the_results": {"notes": ["Spin–orbit coupling takes much of HSE06's gap, so this spectrum, which lacks it, may be far from the real one.", "Every transition is moved up by 0.15 eV, which makes the least direct gap 1.31 eV, as in HSE06. The band gap in HSE06 is 1.22 eV, and without phonons nothing is absorbed between the two.", "The transition across r²SCAN+rVV10's least direct gap, at Γ, is weak: its Kane energy 2|p|²/m is 0.83 eV, as a mean over polarisations (0.00 across c and 2.5 along c). The first transition at that point whose mean Kane energy is 1 eV or more lies 0.55 eV higher.", "Direct absorption that is under 1 per μm, but can still matter in a thick piece, begins at the least direct gap of 1.31 eV.", "Some polarisation reaches 1 per μm at 1.51 eV, and at 1.66 eV all of them do, a spread of 0.15 eV. By axis, it is first reached at 1.66 eV across c and 1.51 eV along c.", "Up to 8 eV, the mean ε₂, smoothed by 0.1 eV, has peaks of 42 at 3.0 eV, 4.9 at 5.8 eV and 5.0 at 7.4 eV.", "Light of 589 nm lies above the direct gap, so the index there is the real part of a complex one, which we haven't tested and which can change fast with the wavelength. The mean index rises by 0.3788 from 656 to 486 nm, for an Abbe number of 12.1, which doesn't count, since the crystal absorbs at or near those wavelengths.", "Sunlight (AM1.5G) offers 39.1 mA/cm² above the band gap of 1.22 eV, of which a film 500 nm thick on a mirror, with no reflection at its front, absorbs 27.3 by direct transitions. With only the radiative loss of a perfect absorber with that gap, a film's efficiency would be 23.0%.", "Spin–orbit coupling, which is left out, narrows the least direct gap by 1.03 eV, and may move the onsets by as much. A solar cell's efficiency could be far from this one.", "Spin–orbit coupling may invert these bands, which would make this spectrum's edge false."]}, "run_times": {"this_property": ["HSE06 single point with band energies (7 atoms, 100 k-points, bands at 5 k-points): 29 s on 16 vCPUs (AMD EPYC).", "r²SCAN+rVV10 single point with independent-particle optics, 2 runs (7 atoms, 100 k-points): 21 s (1 k-point for the optics, 13 empty bands) and 2.2 min (41 empty bands, k·p interpolation between the k-points) on 4 vCPUs (AMD EPYC).", "Together these used 18 vCPU-minutes."]}}